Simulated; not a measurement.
{"formula": "LiCa2Rh2", "space_group": "Immm", "property": "orbital make-up of the electronic states", "method": {"name": "r²SCAN, with Löwdin's projections of the states", "program": "our DFT code", "known_error": "In our tests on 61 crystals, our DFT code and VASP agreed within 0.05 eV on a centre and 1 point on a share nine times in ten, but another choice of orbitals often changes a share by 10 to 60% of itself, and typically moves a centre by 0.1 eV, or by 0.3 for an early metal's d and 0.7 for a metal's p."}, "notes": ["Our DFT code projects the states on free atoms' orbitals, made orthogonal by Löwdin's method, and our own script averages over energy, so counts and shares are approximate.", "A shell's centre is the mean energy of the middle 80% of its filled states, over all its element's atoms, and its marks are the means around their 10% and 90% points. Its count includes its share of the bonds, so a formally empty shell has one too.", "Energies are from the Fermi level, and states are counted down to −12 eV. A shell may have gaps between its marks, so its centre is a mean and needn't be a level. Weight in a distant band can pull a mark far out, and the centre too.", "Densities of states are of both spins, and are converged to about 5%, except beside narrow peaks and in dips. Those at the Fermi level are averaged over about 0.1 eV, so beside a steep edge they take in its tail.", "The rest of the states lies in shells that aren't named, such as most elements' outer s, or in no orbital, as between the atoms. Most metals' empty p shells aren't projected on, so their neighbours' counts and shares take in part of that weight.", "The empty d shell of Ca is projected on for the shares, and not for the counts.", "The d shell of Ca is wide enough to take in part of the neighbours' states, so its weight at the Fermi level can be too high.", "The remaining notes are on the crystal's structure and ground state.", "r²SCAN can give a metal moments that are too large, or that the real one lacks, and can choose the wrong order."], "caution": "The crystal's structure or ground state is in some doubt; see the notes after the results.", "structure": {"cell": {"a": 4.444, "b": 5.211, "c": 8.87}, "sites": [["Li", "2a", 0, 0, 0], ["Ca", "4j", 0.5, 0, 0.3056], ["Rh", "4h", 0, 0.246, 0.5]], "relaxed_in": "r²SCAN", "starting_structure": "a calculated one from the Alexandria database"}, "values": {"filled_shells": {"Rh 4d": {"electrons_per_atom": 8.8, "centre_eV": -2.13, "lower_mark_eV": -3.4, "upper_mark_eV": -1.1}}, "states_at_the_fermi_level_per_eV_per_atom": 0.36, "mean_states_per_eV_per_atom_in_ranges_from_the_fermi_level": {"−1.5 to 0 eV": 0.69, "−0.3 to 0 eV": 0.25, "0 to 0.3 eV": 0.53, "0 to 1.5 eV": 0.57}, "shares_at_the_fermi_level_percent": {"Rh 4d": 47, "Ca 3d": 23, "the rest": 30}, "states_at_the_fermi_level_per_eV_per_atom_of_its_element": {"Ca 3d": 0.2, "Rh 4d": 0.42}}, "ground_state": {"method": "r²SCAN", "program": "our DFT code", "energy_above_hull_meV_per_atom": 0, "magnetic_order": "antiferromagnetic"}, "notes_on_the_results": {"notes": ["Within 1.5 eV of the Fermi level the density of states, per eV and atom and averaged over about 0.1 eV, is highest (2.07) at the lower end of that range. Within 1.5 eV of the Fermi level it is lowest (0.22) at −0.20 eV.", "The remaining notes are on the crystal's structure and ground state.", "The ground state leaves out spin–orbit coupling, which is strong on Rh, and can change or remove the moments, and with them the order and any gap."]}, "run_times": {"this_property": ["Our DFT code, r²SCAN single point with density of states, 2 runs (10 atoms, 8×8×8 k-mesh, 15×15×15 k-mesh for the density of states, spin-polarised): 99 s to 4.4 min each on 16 vCPUs.", "Of these, the runs added for the analysis of the shells (methods run: r²SCAN) used 26 vCPU-minutes.", "Of these, the runs added for the analysis of the Fermi level (methods run: r²SCAN) used 71 vCPU-minutes.", "A calculation may also rest on runs that weren't added for it."]}}